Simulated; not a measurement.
{"formula": "NiSb3(PO4)6", "space_group": "R3", "property": "Bader charges", "method": {"name": "r²SCAN+U (U = 2.4 eV on Ni), with Bader's analysis of the density", "program": "our DFT code", "known_error": "In our tests on over 100 crystals, our DFT code's and VASP's mean charges of an element differed by 0.01 e in the median, and by about 0.3 e at most, in perchlorates, where our DFT code's match a calculation with all the electrons."}, "notes": ["A Bader charge is not an oxidation state: in a salt it's usually smaller, and in an alloy it also counts how the atoms share the space.", "Our own script averages the atoms' charges, and gives any maximum of the density on a bond between two like atoms of a non-metal or metalloid to those atoms.", "The values leave out spin–orbit coupling.", "The remaining notes are on the crystal's structure and ground state.", "In our tests on oxides, the gap in r²SCAN with a U missed measured ones by 0.5 eV on average, and was about as often too wide as too narrow.", "r²SCAN+U can choose the wrong magnetic order, or give one to a crystal that really has none."], "caution": "The crystal's structure or ground state is in some doubt; see the notes after the results.", "structure": {"cell": {"a": 8.273, "c": 22.217}, "sites": [["Ni", "3a", 0, 0, -0.0009], ["Sb", "3a", 0, 0, 0.2092], ["Sb", "3a", 0, 0, 0.4945], ["Sb", "3a", 0, 0, 0.7034], ["P", "9b", 0.0025, 0.7127, 0.6033], ["P", "9b", 0.004, 0.2848, 0.0994], ["O", "9b", 0.0001, 0.8028, 0.5426], ["O", "9b", 0.0334, 0.2027, 0.4418], ["O", "9b", 0.0835, 0.2213, 0.7537], ["O", "9b", 0.0855, 0.2201, 0.0515], ["O", "9b", 0.1429, 0.4612, 0.8279], ["O", "9b", 0.1647, 0.6969, 0.9301], ["O", "9b", 0.1968, 0.7565, 0.6176], ["O", "9b", 0.1976, 0.7532, 0.319]], "relaxed_in": "r²SCAN+U (U = 2.4 eV on Ni)", "starting_structure": "a calculated one from the Alexandria database"}, "values": {"mean_charges_e": {"Ni": 1.82, "Sb": 3.3, "P": 3.91, "O": -1.47}, "mean_basin_volumes_Å3": {"Ni": 7.3, "Sb": 8.4, "P": 2.8, "O": 15.6}}, "ground_state": {"method": "r²SCAN+U", "program": "our DFT code", "energy_above_hull_meV_per_atom": 13, "magnetic_order": "ferromagnetic", "kind_of_order_is_decided_in_this_method": false}, "notes_on_the_results": {"notes": ["The basins leave out 4% of the cell, where the density is under 0.001 electrons per bohr³.", "The remaining notes are on the crystal's structure and ground state.", "The magnetic order is undecided, since the lowest states are too close to rank with confidence. The spins lie 8.3 Å or more apart and hardly couple, so they would be paramagnetic at all but the lowest temperatures."]}, "run_times": {"this_property": ["Our DFT code, r²SCAN+U single point with Bader charges (34 atoms, 98 k-points, spin-polarised): 81 s on 16 vCPUs (AMD EPYC)."]}}